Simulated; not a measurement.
{"formula": "Ag2NiCr2S6", "space_group": "C2/m", "property": "magnetocrystalline anisotropy and orbital moments", "method": {"name": "r²SCAN with spin–orbit coupling, in the projected form, by second variation", "program": "dft", "known_error": "On insulators with first-row d³ or high-spin d⁵ ions in our tests, it missed the measured anisotropy by up to 0.35 meV per magnetic atom. On eight of those in the DFT code, second variation missed by up to 0.13 meV, which was half of that crystal's measured value, and gave the wrong sign for one with a tiny anisotropy. r²SCAN has no unique form for spins that can tilt. On 60 random magnets with small cells, in the DFT code but with older PAW data and coarser k-meshes, the spin–orbit part in its multicollinear form, which we trust less, differed from the projected form's by a median of 21%, and had the other sign for 6. In the projected form, second variation came within 10% of self-consistent runs for 56 of the 58 of those that had both."}, "notes": ["In the calculated order, spins are opposed in all of the Cr–Cr pairs at 3.20 Å and in none at 3.55 Å. The real crystal's pattern can be another.", "The anisotropy is for 0 K, and includes the dipolar energy. We haven't tested the orbital moments against measurements.", "An element's sites are numbered as they come in the structure.", "The remaining notes are on the crystal's structure and ground state.", "r²SCAN can choose the wrong magnetic order, or give one to a crystal that really has none."], "caution": "Some of these results are doubtful; see the notes after them.", "structure": {"cell": {"a": 5.995, "b": 10.191, "c": 7.076, "beta": 95.77}, "sites": [["Ag", "4g", 0, 0.1499, 0], ["Ni", "2c", 0, 0, 0.5], ["Cr", "4h", 0, 0.3432, 0.5], ["S", "4i", 0.3356, 0, 0.6894], ["S", "8j", 0.1386, 0.1619, 0.3258]], "relaxed_in": "r²SCAN", "starting_structure": "a calculated one from the Alexandria database"}, "values": {"anisotropy_constant_MJ_per_m3": 0.044, "anisotropy_energy_meV_per_magnetic_atom": 0.03, "easy_axis": "[1 0 −0.24]", "hard_axis": "[0.44 0 1]", "direction_is_clear_of_the_known_error": false, "orbital_moments_μB": {"spins along [1 0 −0.24]": {"Cr": -0.018}, "spins along b": {"Cr": -0.018}}}, "ground_state": {"method": "r²SCAN", "program": "dft", "energy_above_hull_meV_per_atom": 65, "magnetic_order": "antiferromagnetic"}, "notes_on_the_results": {"notes": ["Spin–orbit coupling is added to the collinear state by second variation. In r²SCAN the spin moments within atomic spheres are Cr ±2.61, S2 ±0.05 μB. Without spin–orbit coupling, and on a rough k-mesh, the gap is about 0.7 eV.", "The easiest direction comes out as [1 0 −0.24]. Spins along b cost 0.0296 meV per magnetic atom more, and along [0.44 0 1], the hardest, 0.0659. The barrier between the first two is K = 0.044 MJ/m³. K is less than semilocal functionals usually miss by in an insulator, so which direction is easier isn't settled.", "In meV per magnetic atom, the energy along b less that along [1 0 −0.24] is made of −0.0082 from spin–orbit coupling in second variation and +0.0378 from the dipolar fields between the atoms (without a sample's shape). Half the change in each element's spin–orbit energy is Ag −0.0006, Ni +0.0043, Cr −0.0083, S −0.0037. That splits what two elements cause together equally between them, and would add up to the first part if second order were exact.", "Orbital moments are means over a site's atoms, projected on orthogonalised (Löwdin) atomic orbitals, in second variation, and positive where parallel to the atom's spin.", "The dipolar part is summed over the spin density of the run without spin–orbit coupling. It leaves out each atom's field on itself, taking an atom to be all the points that lie nearest to it. With touching spheres as the atoms, it would be +0.0368 meV per magnetic atom, in place of +0.0378.", "In its projected form, r²SCAN sees the spin density only along the direction that is being tested, so a tilt of the spins away from that direction has no exchange field.", "The finest k-mesh has 288 points, with a smearing of 0.05 eV. The directions are compared by their free energies at that smearing. The PAW data and the cutoff, of 528 eV, are the defaults of the DFT code.", "The remaining notes are on the crystal's structure and ground state.", "Without a U, the gap in r²SCAN of a compound with moments on an open d shell can be several times too narrow."]}, "run_times": {"this_property": ["r²SCAN single point (22 atoms, 36 k-points, spin-polarised): 24 s on 8 vCPUs (Intel Xeon).", "NumPy and SciPy, dipolar sum over the spin density: 16 s on 8 vCPUs (Intel Xeon).", "r²SCAN single point with force-theorem magnetic anisotropy, continued from the converged state (22 atoms, 36 k-points, 288-point k-mesh for the non-self-consistent bands, spin-polarised): 3.7 min on 8 vCPUs (Intel Xeon).", "Together these used 35 vCPU-minutes."]}}